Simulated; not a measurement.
{"formula": "InTaI6", "space_group": "C2/m", "property": "Bader charges", "method": {"name": "r²SCAN+rVV10, with Bader's analysis of the density", "program": "our DFT code", "known_error": "In our tests on over 100 crystals, our DFT code's and VASP's mean charges of an element differed by 0.01 e in the median, and by about 0.3 e at most, in perchlorates, where our DFT code's match a calculation with all the electrons."}, "notes": ["A Bader charge is not an oxidation state: in a salt it's usually smaller, and in an alloy it also counts how the atoms share the space.", "Our own script averages the atoms' charges, and gives any maximum of the density on a bond between two like atoms of a non-metal or metalloid to those atoms.", "Electrons between the atoms, as in an electride, count as an atom's unless the density has a maximum there.", "The values leave out spin–orbit coupling."], "caution": "The crystal's structure or ground state is in some doubt; see the notes after the results.", "structure": {"cell": {"a": 7.529, "b": 12.04, "c": 7.398, "beta": 107.72}, "sites": [["In", "2a", 0, 0, 0], ["Ta", "2d", 0, 0.5, 0.5], ["I", "4i", 0.2621, 0, 0.7172], ["I", "8j", 0.213, 0.3374, 0.7299]], "relaxed_in": "r²SCAN+rVV10", "starting_structure": "a calculated one from the Alexandria database"}, "values": {"mean_charges_e": {"In": 0.77, "Ta": 1.82, "I": -0.43}, "mean_basin_volumes_Å3": {"In": 26.0, "Ta": 14.7, "I": 46.1}}, "ground_state": {"method": "r²SCAN+rVV10", "program": "our DFT code", "energy_above_hull_meV_per_atom": 78, "magnetic_order": "none"}, "notes_on_the_results": {"notes": ["The remaining notes are on the crystal's structure and ground state.", "The ground state's bands, in r²SCAN+rVV10, touch or overlap only slightly, and that functional can close a real gap.", "Spin–orbit coupling takes the ground state's density of states at the Fermi level from 0.04 to 0.06 per eV per atom."]}, "run_times": {"this_property": ["Our DFT code, r²SCAN+rVV10 single point with Bader charges (8 atoms, 256 k-points): 38 s on 16 vCPUs (Intel Xeon)."]}}